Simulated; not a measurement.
{"formula": "SrGa12O19", "space_group": "P6_3/mmc", "property": "point defect", "of": {"defect": "O vacancy", "site": ["O", "6h", 0.8177, 0.6354, 0.25]}, "method": {"name": "DD-RSH-CAM supercell at one k-point, with the atoms held where r²SCAN left them after a search in PBEsol, and corrected for its size", "program": "VASP 6.6.1, with our DFT code for the band gap and the permittivities, and pydefect 0.10.1 for the correction", "known_error": "Seven anion vacancies' levels were 0.2 eV from measured ones on average."}, "notes": ["In our tests on nine oxides of Zn, Cd or main-group metals, DD-RSH-CAM's gap was always wider than the measured one, by 0.7 eV on average. So this gap may be too wide, and levels may lie nearer one edge or both than is given.", "The remaining notes are on the crystal's structure and ground state.", "The gap in r²SCAN is typically 20 to 30% too narrow, by our tests."], "caution": "Some of these results are doubtful; see the notes after them.", "structure": {"cell": {"a": 5.799, "c": 22.778}, "sites": [["Sr", "2c", "1/3", "2/3", 0.25], ["Ga", "2a", 0, 0, 0], ["Ga", "2b", 0, 0, 0.25], ["Ga", "4f", "1/3", "2/3", 0.5273], ["Ga", "4f", "1/3", "2/3", 0.69], ["Ga", "12k", 0.1681, 0.3362, 0.1095], ["O", "4e", 0, 0, 0.1501], ["O", "4f", "1/3", "2/3", 0.0553], ["O", "6h", 0.8177, 0.6354, 0.25], ["O", "12k", 0.1554, 0.3108, 0.5526], ["O", "12k", 0.4955, 0.991, 0.1502]], "relaxed_in": "r²SCAN", "starting_structure": "a calculated one from the Materials Cloud three-dimensional crystals database, as copied in the data set Massive Atomic Diversity"}, "values": {"host_band_gap_eV": 5.35, "stable_charges": [2, 1, 0], "further_charges_may_be_stable": true, "transition_levels": [{"charges": "+2/+1", "above_valence_band_eV": 3.33, "below_conduction_band_eV": 2.02}, {"charges": "+1/0", "above_valence_band_eV": 3.93, "below_conduction_band_eV": 1.42}]}, "ground_state": {"method": "r²SCAN", "program": "our DFT code", "energy_above_hull_meV_per_atom": 0, "magnetic_order": "none"}, "notes_on_the_results": {"notes": ["By its imaginary polar vibration the perfect crystal would distort at 0 K, and these numbers are for the undistorted form.", "Charges from +2 to 0 were calculated, in a supercell of 192 atoms whose images lie 10.0 Å apart. There, at one mean-value k-point, away from Γ, VASP relaxed eight defect structures with PBEsol, and then, with r²SCAN, the best at each charge that the defect held. A relaxation stops, often at its first step in the second functional, once it is predicted to gain under 4 meV more in the first or 8 meV in the second, and that gain is counted. One that runs out of steps may have up to 50 meV left. The size correction (after Kumagai and Oba) uses a static permittivity taken as 14 to 131 by axis. In our DFT code's perturbation theory with r²SCAN a polar vibration is imaginary, at 44i cm⁻¹, so the crystal has no static permittivity of its own, and that vibration is taken as real and very soft. Of three sites it is on the one that is lowest at a charge of +2, by 0.08 and 2.13 eV in PBEsol. Its other charges were started only there, and on another site its levels may differ. Of the five sites that O has, only three were calculated.", "VASP then ran DD-RSH-CAM on three of the defect's structures and on the perfect cell, with the atoms held. Those are the states that were stable in r²SCAN or might become so, and the hybrid hasn't tested any other charge. The valence-band top is the perfect cell's highest level, moved by r²SCAN's step from its k-point to the true top, and the gap of 5.3 eV is DD-RSH-CAM's by our DFT code. DD-RSH-CAM's share of exact exchange falls from 100% at short range to 26% at long range, which is the inverse of the crystal's electronic permittivity, and is half way between at 0.3 Å.", "As the Fermi level rises through the gap, the defect's charge goes from +2 to +1, then 0. (+2/+1) lies 3.33 eV above the valence-band top and 2.02 eV below the conduction-band bottom. (+1/0) lies 3.93 eV above the valence-band top and 1.42 eV below the conduction-band bottom. No negative state was found to be stable in the gap.", "Counting from the valence-band top, the study from r²SCAN's energies, in HSE06's gap of 4.0 eV, has (+2/+1) at 2.37 eV; (+1/0) at 2.95 eV. That puts (+2/+1) 1.61 eV and (+1/0) 1.03 eV below HSE06's conduction-band bottom.", "At a charge of +2, its 3 nearest Ga (at first 1.83 to 2.04 Å away) move about 0.25 Å outwards. At a charge of +1, with one unpaired electron and 47% of the atoms' spin on one Ga, its 3 nearest Ga (at first 1.83 to 2.04 Å away) move about 0.1 Å outwards. At a charge of 0, its 3 nearest Ga (at first 1.83 to 2.04 Å away) move by up to 0.1 Å outwards and 0.3 Å inwards.", "No run was made at a negative charge, since the search stops where PBEsol shows no level of the defect's own for more electrons, so such a state isn't ruled out."]}, "run_times": {"this_property": ["Our DFT code, r²SCAN DFPT permittivity and Born charges with their ground state (64 atoms, 50 k-points, further k-points of its own for the field's response): 1.7 min on 16 vCPUs (AMD EPYC).", "Our DFT code, RPA@r²SCAN dielectric matrix at one q-point with its ground state (64 atoms, 4 k-points, 2,767 empty bands, 100 eV screening cutoff): 8.6 min on 16 vCPUs (Intel Xeon).", "Our DFT code, DD-RSH-CAM single point (64 atoms, 16 k-points): 6.5 min on 16 vCPUs (Intel Xeon).", "Our DFT code, DD-RSH-CAM's screened stand-in single point with band energies (64 atoms, 16 k-points, bands at 1 k-point): 3.7 min on 32 vCPUs (Intel Xeon).", "Our DFT code, r²SCAN single point (64 atoms, 16 k-points): 18 s on 4 vCPUs (Intel Xeon 6975P-C).", "Our DFT code, HSE06 single point with band energies (64 atoms, 16 k-points, bands at 1 k-point): 2.9 min on 32 vCPUs (AMD EPYC).", "Our DFT code, r²SCAN single point with band energies (64 atoms, 50 k-points, bands at 4 k-points): 19 s on 16 vCPUs (AMD EPYC).", "Our DFT code, r²SCAN DFPT Γ-point phonons, permittivity and Born charges with their ground state (64 atoms, 50 k-points, further k-points of its own for the field's response): 7.6 min on 16 vCPUs (AMD EPYC).", "pydefect, finite-size charge corrections, 10 runs: 5 to 8 s each on 4 vCPUs, summing to 65 s.", "Its runs, timed or not, include those on the perfect crystal, and the semilocal search for the defect's structures."]}}